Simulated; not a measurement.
{"formula": "C8H40N4O16P4", "space_group": "P2_1/c", "property": "surface energy and band edges", "of": {"face": "(0 0 1)", "termination": "H (out of HO), with H at 0.44 Å, C (out of CH2O) at 0.77 Å, 2 H at 0.98 Å, H (out of HN) at 1.58 Å, half a plane of C at 1.79 Å, N (out of HN) at 1.98 Å, 2 H at 2.33 Å, H2O (out of CH2O) at 2.69 Å, O at 3.34 Å, O (out of HO) at 3.56 Å and O at 3.67 Å beneath it as cut"}, "method": {"name": "r²SCAN+rVV10 on a slab, with HSE06 for the band edges that are marked so", "program": "dft", "known_error": "In our tests on ten faces, ionisation energies were on average 0.4 eV off in HSE06 and 0.8 in r²SCAN, and up to 1.1 and 1.7 too low (MgO), and seven faces' affinities 0.3 and 0.4 eV off on average, and up to 0.9 and 1.2; the surface energy is untested."}, "notes": ["Layers, chains or molecules can stay where the learned potential left them, with forces under the limit, so the outer atoms' moves are unsure.", "The cut isn't flat, but goes round some atoms.", "The cut breaks only hydrogen bonds, 3.3 H···O (1.57 Å) per nm², for the two new faces together.", "The slab is bare and stoichiometric. A learned potential (PET-OMat) chose its cut and starting positions, from which r²SCAN+rVV10 relaxed it, with its middle held. A reconstruction may have been missed.", "The remaining notes are on the crystal's structure and ground state.", "The gap in r²SCAN+rVV10 is typically 20 to 30% too narrow, by our tests."], "caution": "Some of these results are doubtful; see the notes after them.", "structure": {"cell": {"a": 6.754, "b": 9.06, "c": 9.445, "beta": 92.67}, "sites": [["C", "4e", 0.2064, 0.1433, 0.7468], ["C", "4e", 0.273, 0.1118, 0.355], ["H", "2a", 0, 0, 0], ["H", "2b", 0.5, 0, 0], ["H", "4e", 0.0499, 0.1484, 0.7689], ["H", "4e", 0.1216, 0.1115, 0.3903], ["H", "4e", 0.1907, 0.157, 0.1472], ["H", "4e", 0.2269, 0.079, 0.6513], ["H", "4e", 0.2607, 0.7048, 0.1865], ["H", "4e", 0.29, 0.0939, 0.8355], ["H", "4e", 0.3194, 0.0002, 0.3294], ["H", "4e", 0.3737, 0.1584, 0.4365], ["H", "4e", 0.4252, 0.2091, 0.1929], ["P", "4e", 0.2449, 0.6803, 0.4806], ["O", "4e", 0.0328, 0.6193, 0.4524], ["O", "4e", 0.231, 0.6827, 0.0829], ["O", "4e", 0.3313, 0.7336, 0.3448], ["O", "4e", 0.3716, 0.5623, 0.5593], ["N", "4e", 0.2801, 0.2048, 0.2262]], "relaxed_in": "r²SCAN+rVV10", "starting_structure": "a calculated one from the Materials Project", "slab": {"atoms": 216, "thickness_A": 28.3, "surface_cell": {"a": 6.75, "b": 9.06, "gamma": 90.0}}}, "values": {"surface_energy_J_per_m2": 0.26, "ionisation_energy_eV": 5.77, "electron_affinity_eV": -0.76, "ionisation_energy_hse06_eV": 6.58, "electron_affinity_hse06_eV": -1.23, "tensile_surface_stress_averaged_over_directions_N_per_m": 0.0, "outer_atoms_move_out_from_slab_middle_A": {"H": -0.02}}, "ground_state": {"method": "r²SCAN+rVV10", "program": "dft", "energy_above_hull_meV_per_atom": 60, "magnetic_order": "none"}, "notes_on_the_results": {"notes": ["Relaxing moves H atoms by up to 1.6 Å, so the values are of a face that has rearranged, and may no longer end as it was cut.", "The slab's lowest empty level lies 0.9 eV below the crystal's conduction band. It isn't counted as a state of the face, since it is bound by under 0.7 eV, if at all, and so probably spreads into the vacuum.", "The gap is wider than any in our tests, so the band edges may be off by more than in those."]}, "run_times": {"this_property": ["The learned potential PET-OMat, first guess at the structure, which DFT may not use (72 atoms): 19 s on 4 vCPUs (Intel Xeon).", "The learned potential PET-OMat, screening and relaxations of candidate slabs, 6 runs: from 10 s (at most 128 atoms) to 26 min (at most 200 atoms, 6 faces) on 16 vCPUs, summing to 45 min.", "r²SCAN+rVV10 relaxation in a fixed cell, 6 runs (6 k-points, cell with vacuum): from 37 s (144 atoms, 9 steps) to 2.4 min (216 atoms, 16 steps) on 16 vCPUs (AMD EPYC), summing to 6.7 min.", "r²SCAN+rVV10 single point, 12 runs: from 6 s (72 atoms, 3×3×3 k-mesh) to 47 s (216 atoms, 9 k-points, cell with vacuum) on 16 vCPUs, summing to 4.6 min.", "r²SCAN+rVV10 single point with band energies, 5 runs: from 6 s (72 atoms, 12 k-points, bands at 1 k-point) to 82 s (216 atoms, 6 k-points, bands at 17 k-points, cell with vacuum) on 16 vCPUs, summing to 4.1 min.", "HSE06 single point with band energies (72 atoms, 12 k-points, bands at 1 k-point): 20 s on 16 vCPUs (AMD EPYC).", "HSE06 single point, 3 runs (144 atoms, cell with vacuum): from 36 s (2 k-points) to 3.4 min (4 k-points) on 16 vCPUs, summing to 4.9 min.", "Together these used 18 vCPU-hours.", "These runs were for 3 cuts of its faces together."]}}